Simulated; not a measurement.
{"reaction": "SeH(OiPr) → SeH + OiPr", "what": "Loss of OiPr from hydrido(isopropoxo)selenium as a radical, in the gas", "ligands": {"OiPr": "isopropoxo"}, "about": "Each species is calculated as one uncharged molecule in vacuum, in its lowest form found, whatever its form in a real solid, liquid or vapour. Molecules are chosen to fill series, and some have never been made.", "series": ["Loss of OiPr from MH(OiPr) as a radical, in the gas", "Loss of X from SeHX as a radical, in the gas", "Loss of OiPr from Se(OiPr)Z as a radical, in the gas"], "method": {"program": "The DFT code, in Gaussian basis sets, with all electrons and scalar relativity (X2C).", "structures": "Shapes, conformers and spins were searched with the learned potential OrbMol-v2. The lowest few of each spin were then relaxed in PBE0-D3(BJ), which also gave the harmonic vibrations. That used x2c-TZVPPall on C and H, and the energies' basis on other atoms.", "energies": "Single points on those structures, each with a search for lower electronic states, in x2c-TZVPPall (quadruple zeta from K on) with added diffuse functions, and with no counterpoise correction. Open shells are unrestricted, and so is a singlet where that lowers it. Each species has the spin that is lowest in ωB97M-V, which is the main method. ωB97M(2) is a double hybrid.", "CCSD(T)": "On restricted Hartree–Fock orbitals, in x2c-TZVPPall, plus MP2's change on going to x2c-QZVPPall with added diffuse functions. Hf to Hg instead have cc-pwCVTZ-PP and cc-pwCVQZ-PP, with core potentials. The valence is correlated, with any shells just under it, and the rest is frozen. It isn't extrapolated to a complete basis.", "thermal_terms": "An ideal gas at 1 bar, of rigid rotors with PBE0-D3(BJ)'s unscaled harmonic vibrations. The entropy of modes under about 100 cm⁻¹ is damped by Grimme's formula. Only one conformer counts, so entropies and free energies of floppy molecules are rough. All the methods share these terms, and the spin–orbit shift.", "charges_and_bond_orders": "Intrinsic charges and spin populations come from the DFT code's own form of intrinsic atomic orbitals, and bond orders are Wiberg–Mayer indices in similar orbitals.", "spin_orbit_coupling": "Only degenerate radicals' first-order lowering is counted, from their PBE0 orbitals, or for a free atom from the DFT code's built-in PBE atom."}, "check_against_measurements": "This reaction counts as unchecked, as the check had too few cases like it. On 36 measured main-group bond enthalpies (nearly all to H, halogens or alkyls, and none of them to Ga or In), ωB97M-V is off by a mean of 10 kJ/mol (3.1%), and passes the marks that were set beforehand.", "check_of_the_search": "Of 139 random reactions that were searched again, with 2.5 times the effort and other random starts, 0 of 263 species and 2 of 32 saddles came out over 4 kJ/mol lower. The largest fall in a barrier was 41 kJ/mol (13%). The reaction enthalpies moved by a mean of 0.1 kJ/mol (0.04%). That leaves out 1 whose repeat hadn't ended.", "products_less_reactants": {"enthalpy_at_298_K_kJ_per_mol": {"ωB97M-V": 214.0, "PBE0-D3(BJ)": 209.3, "r²SCAN-D4": 203.3, "ωB97M(2)": 226.9, "CCSD(T)": 222.7}, "agreement": "The 5 values agree on its sign. They span 24 kJ/mol, or 11% of ωB97M-V's.", "its_parts_kJ_per_mol": {"ωB97M-V electronic energy": 236.0, "spin–orbit shift": -10.6, "PBE0-D3(BJ) zero-point energy": -15.2, "heating to 298 K": 3.8}, "PBE0-D3(BJ)_entropy_at_298_K_J_per_mol_K": 151, "ωB97M-V_Gibbs_energy_at_1_bar_kJ_per_mol": {"298 K": 169, "500 K": 138, "700 K": 107}, "D3(BJ)_dispersion's_part_of_PBE0's_value_kJ_per_mol": 8.3}, "the_broken_bond_in_PBE0-D3(BJ)": {"ligand": "OiPr", "distances_Å": {"Se–O": 1.79}, "bond_order": 0.89, "relaxed_force_constant_N_per_m": 348, "ligand's_intrinsic_charge_e": -0.32, "ligand's_Bader_charge_e": -0.47, "electronic_energy_to_part_the_unrelaxed_fragments_kJ_per_mol": 238, "their_relaxation_afterwards_kJ_per_mol": {"the rest": 0, "the ligand": -7}}, "ceilings_on_the_rate": {"method": "A rough ceiling, as no path was searched: the equilibrium constant, times the rate at which the two products would rejoin if every collision of hard spheres 5 Å across did so, and at most kT/h. A barrier to rejoining, a change of spin or the need to line up makes the real rate lower, perhaps by powers of ten. It's the forward rate alone, in the high-pressure limit, so a small molecule at a reactor's pressure can be far slower, and a surface far faster. The rates aren't checked against measurements, and an error of 10 kJ/mol changes one 8-fold at 300 °C. The methods share their entropies, whose error can be tenfold too, and isn't in the spread.", "200 °C": {"log10_of_the_rate_per_s": {"ωB97M-V": -5.9, "PBE0-D3(BJ)": -5.3, "r²SCAN-D4": -4.7, "ωB97M(2)": -7.3, "CCSD(T)": -6.8}, "spread_across_methods_in_powers_of_ten": 2.6, "in_ωB97M-V": {"set_by": "the products' parting", "ΔH_kJ_per_mol": 214, "log10_of_the_prefactor_of_exp(−ΔH/RT)_per_s": 17.8}}, "300 °C": {"log10_of_the_rate_per_s": {"ωB97M-V": -1.8, "PBE0-D3(BJ)": -1.3, "r²SCAN-D4": -0.8, "ωB97M(2)": -2.9, "CCSD(T)": -2.6}, "spread_across_methods_in_powers_of_ten": 2.1, "in_ωB97M-V": {"set_by": "the products' parting", "ΔH_kJ_per_mol": 214, "log10_of_the_prefactor_of_exp(−ΔH/RT)_per_s": 17.7}}, "400 °C": {"log10_of_the_rate_per_s": {"ωB97M-V": 1.1, "PBE0-D3(BJ)": 1.5, "r²SCAN-D4": 2.0, "ωB97M(2)": 0.1, "CCSD(T)": 0.4}, "spread_across_methods_in_powers_of_ten": 1.8, "in_ωB97M-V": {"set_by": "the products' parting", "ΔH_kJ_per_mol": 213, "log10_of_the_prefactor_of_exp(−ΔH/RT)_per_s": 17.7}}}, "species": [{"species": "SeH(OiPr)", "name": "hydrido(isopropoxo)selenium", "formula": "C3H8OSe", "spin": "singlet", "starts_relaxed": {"by the learned potential": 32, "by DFT, until clearly higher": 3}, "in_PBE0-D3(BJ)": {"bonds_to_the_centre": [{"ligand": "H", "count": 1, "distances_Å": {"Se–H": 1.477}, "bond_order": 0.96, "relaxed_force_constant_N_per_m": 324, "ligand's_intrinsic_charge_e": 0.05}, {"ligand": "OiPr", "count": 1, "distances_Å": {"Se–O": 1.79}, "bond_order": 0.89, "relaxed_force_constant_N_per_m": 348, "ligand's_intrinsic_charge_e": -0.32}], "angles_degrees": {"H–Se–O": [98]}, "centre's_charge_e": {"intrinsic": 0.27, "Bader": 0.58}, "dipole_moment_D": 1.5, "highest_filled_level_eV": -6.7, "orbital_gap_eV": 5.65, "zero_point_energy_kJ_per_mol": 277.7, "entropy_at_298_K_J_per_mol_K": 354, "strongest_harmonic_infrared_bands_[cm⁻¹,km/mol]": [[963, 47], [1144, 68], [1401, 47], [2359, 30], [3133, 54]], "atoms_Å": "Se 0.000 0.000 0.000; H 0.312 1.369 0.458; C -2.947 0.618 -2.648; C -1.545 0.820 -2.118; C -1.100 2.263 -2.190; O -1.581 0.355 -0.761; H -3.240 -0.429 -2.573; H -3.002 0.923 -3.694; H -3.658 1.218 -2.076; H -0.844 0.193 -2.682; H -0.088 2.382 -1.798; H -1.777 2.897 -1.614; H -1.097 2.609 -3.225"}}, {"species": "SeH", "name": "selenium monohydride", "formula": "HSe", "spin": "doublet", "⟨S²⟩_in_ωB97M-V": 0.753, "starts_relaxed": {"by the learned potential": 8, "by DFT, until clearly higher": 1}, "in_PBE0-D3(BJ)": {"bonds_to_the_centre": [{"ligand": "H", "count": 1, "distances_Å": {"Se–H": 1.468}, "bond_order": 0.99, "relaxed_force_constant_N_per_m": 346, "ligand's_intrinsic_charge_e": 0.09}], "centre's_charge_e": {"intrinsic": -0.09, "Bader": 0.09}, "centre's_intrinsic_spin_population": 1.02, "dipole_moment_D": 0.48, "highest_filled_level_eV": -6.99, "orbital_gap_eV": 2.6, "zero_point_energy_kJ_per_mol": 14.5, "entropy_at_298_K_J_per_mol_K": 205, "strongest_harmonic_infrared_bands_[cm⁻¹,km/mol]": [[2429, 10]], "atoms_Å": "Se 0.000 0.000 0.000; H -0.220 0.365 1.405"}}, {"species": "OiPr", "name": "isopropoxyl radical", "formula": "C3H7O", "smiles": "CC(C)[O]", "spin": "doublet", "⟨S²⟩_in_ωB97M-V": 0.754}], "run_times": ["search over shapes, conformers and spins, with the learned potential OrbMol-v2, 3 runs (2 to 13 atoms): 12 to 34 s each on 4 vCPUs (AMD EPYC).", "PBE0-D3(BJ) relaxations and vibrations, in the DFT code, 3 runs (2 to 13 atoms): 8 to 191 s each on 4 vCPUs (AMD EPYC).", "single points in four functionals, with PBE0's charges and bond orders, in the DFT code, 3 runs (2 to 13 atoms): 10 to 96 s each on 4 vCPUs (AMD EPYC).", "CCSD(T) in a triple-zeta basis, and MP2 in a quadruple-zeta one, in the DFT code (13 atoms): 66 s on 16 vCPUs (AMD EPYC).", "CCSD(T) in a triple-zeta basis, and MP2 in a quadruple-zeta one, in the DFT code (2 atoms): 4 s on 4 vCPUs (AMD EPYC).", "CCSD(T) in a triple-zeta basis, and MP2 in a quadruple-zeta one, in the DFT code (11 atoms): 95 s on 8 vCPUs (AMD EPYC).", "PBE0-D3(BJ) single points of the two unrelaxed fragments, in the DFT code (11 atoms): 13 s on 4 vCPUs (AMD EPYC)."]}